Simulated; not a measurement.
{"formula": "BaV2MoO8", "space_group": "C2/m", "property": "relaxed structure and formation energy", "method": {"name": "r²SCAN+U (U = 1 eV on V and 2.7 eV on Mo)", "program": "dft", "known_error": "On oxides and halides with a U in our tests, it missed measured formation enthalpies by 0.03 eV per atom and volumes by 1% on average. Its competing phases and elements may have used any of our builds. Put on one zero, their energies agreed within 0.13 meV per atom in nine of ten, but about one magnetic run in fifty ended in another state."}, "notes": ["A learned potential took the relaxation's first steps, and DFT finished it. No distortion of lower symmetry was looked for, except any that an order of spins or orbitals brings, so the crystal may be unstable against one.", "The hull is built from a list of measured and predicted phases of these elements, in the same method. Most of those were relaxed by a learned potential and then loosely by DFT, which in a few left the potential's cell as it was.", "The energies of the metals with a U, and of O₂, F₂ and Cl₂, each have a shift that is fitted to measured formation enthalpies.", "A label such as O1 counts that element's sites, in the structure's order.", "The formation energy is relative to bcc Ba, V's fitted energy, Mo's fitted energy and O₂'s fitted energy.", "Our list of phases has no other structure of this formula, so none was compared.", "Its gap is called direct or indirect in the zone of the magnetic cell, which is twice as large as the crystal's primitive cell and folds its bands.", "The gap in r²SCAN+U may be too narrow, but a U on Mo or W can also open a gap in a crystal that is really a metal.", "r²SCAN+U can choose the wrong magnetic order, or give one to a crystal that really has none.", "With a U, an order of the d orbitals can distort a crystal far more than it really does."], "caution": "Some of these results are doubtful; see the notes after them.", "values": {"formation_energy_eV_per_atom": -2.54, "energy_above_hull_meV_per_atom": 25, "band_gap_eV": 1.26, "gap_is_direct": false, "least_direct_gap_eV": 1.27, "density_g_per_cm3": 3.98, "volume_Å3_per_atom": 16.09, "magnetic_order": "antiferromagnetic", "kind_of_order_is_decided_in_this_method": true, "net_moment_μB_per_formula_unit": 0.0, "dimensions_of_bonding": 3, "is_polar": false, "nearest_neighbours_Å": {"V–O": 1.64, "Mo–O": 1.98, "Ba–O": 2.82}, "neighbours": {"Ba": "12 O at 2.82 to 3.24 Å", "V": "4 O (1 at 1.64, 2 at 1.72 and 1 at 1.74 Å) [VO₄ tetrahedron]", "Mo": "6 O (2 at 1.98 and 4 at 2.01 Å) [MoO₆ octahedron, angles 83 to 97°]", "O1": "1 V at 1.74 Å, 1 Mo at 1.98 Å (V–O–Mo 159°) and 1 Ba at 2.85 Å", "O2": "1 V at 1.64 Å and 3 Ba (2 at 3.19 and 1 at 3.24 Å)", "O3": "1 V at 1.72 Å, 1 Mo at 2.01 Å (V–O–Mo 159°) and 1 Ba at 2.82 Å"}, "shortest_distances_of_other_pairs_Å": {"Ba–Mo": 3.63, "V–Mo": 3.65, "Ba–V": 3.68}, "lowest_mixture_of_other_formulas": [{"formula": "BaMoO4", "space_group": "I4_1/a", "share_of_atoms": 0.5, "formation_energy_eV_per_atom": -2.666, "structure_is_from": "the Materials Project"}, {"formula": "VO2", "space_group": "P2_1/c", "share_of_atoms": 0.5, "formation_energy_eV_per_atom": -2.465, "structure_is_from": "our own calculations"}], "energy_above_that_mixture_meV_per_atom": 25}, "structure": {"cell": {"a": 9.639, "b": 5.523, "c": 7.252, "beta": 90.75}, "sites": [["Ba", "2a", 0, 0, 0], ["V", "4i", 0.3329, 0, 0.7469], ["Mo", "2c", 0, 0, 0.5], ["O", "4i", 0.1606, 0, 0.6728], ["O", "4i", 0.3357, 0, 0.9737], ["O", "8j", 0.0833, 0.2417, 0.3258]], "relaxed_in": "r²SCAN+U (U = 1 eV on V and 2.7 eV on Mo)", "before_relaxation": {"source": "a calculated one from the Alexandria database", "space_group": "P-3m1", "cell": {"a": 5.675, "c": 7.301}, "sites": [["Ba", "1a", 0, 0, 0], ["V", "2d", "1/3", "2/3", 0.255], ["Mo", "1b", 0, 0, 0.5], ["O", "2d", "1/3", "2/3", 0.0247], ["O", "6i", 0.1627, 0.8373, 0.3288]]}}, "notes_on_the_results": {"notes": ["The crystal's relaxation began in space group P-3m1 with 12 atoms in the primitive cell, and didn't keep that symmetry.", "Through its 12 O, Ba shares faces with 2 Mo, and edges with 6 Ba and 6 V. Through its 4 O, V shares edges with 3 Ba, and corners with 3 Mo. Through its 6 O, Mo shares faces with 2 Ba, and corners with 6 V.", "Occupations of the d shells' natural orbitals, out of 1 for each spin, with U = 2.7 eV on Mo and 1 eV on V: V, majority 0.36, 0.35, 0.33 × 2, 0.30 and minority 0.36, 0.34, 0.33, 0.32, 0.28; Mo, majority 0.93, 0.92, 0.35, 0.33, 0.28 and minority 0.32, 0.31, 0.22, 0.16 × 2.", "The electrons with a U may settle in several states, and this is the lowest that a search found in this cell. The orbitals with a U have less symmetry than the starting structure, and the atoms were free to follow."]}, "run_times": {"relaxation_and_ground_state": ["The learned potential PET-OMat, first guess at the structure, which DFT may not use (12 atoms): 7 s on 4 vCPUs (AMD EPYC).", "r²SCAN+U single point, 8 runs (spin-polarised): from 9 s (12 atoms, 72 k-points, light settings) to 23 s (12 atoms, 288 k-points) on 4 vCPUs (AMD EPYC), summing to 1.9 min.", "r²SCAN+U single point, 5 runs (24 atoms, spin-polarised): from 12 s (36 k-points, light settings) to 31 s (108 k-points) on 16 vCPUs (AMD EPYC), summing to 94 s.", "r²SCAN+U search for the lowest filling of the orbitals, 2 runs (spin-polarised, light settings): 19 s (24 atoms, 9 k-points) and 2.5 min (12 atoms, 18 k-points) on 4 vCPUs (AMD EPYC).", "r²SCAN+U relaxation, 3 runs: from 7 s (12 atoms, 240 k-points, 2 steps) to 32 s (24 atoms, 24 k-points, spin-polarised, 11 steps) on 16 vCPUs (AMD EPYC), summing to 51 s.", "r²SCAN+U relaxation (12 atoms, 108 k-points, 6 steps): 15 s on 4 vCPUs (AMD EPYC).", "r²SCAN+U single point (12 atoms, 72 k-points, light settings): 5 s on 4 vCPUs (AMD EPYC).", "r²SCAN+U single point with band energies, 3 runs (24 atoms, 144 k-points, spin-polarised): from 27 s (bands at 15 k-points) to 38 s (bands at 75 k-points) on 16 vCPUs (AMD EPYC), summing to 98 s.", "Together these used 85 vCPU-minutes."]}}